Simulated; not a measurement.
{"formula": "CuW0.375Mo0.625O4", "space_group": "P-1", "property": "random alloy", "of": {"alloy": "CuW1-xMoxO4", "x": 0.625}, "method": {"name": "r²SCAN on a special quasirandom cell of 96 atoms, at 0 K and without the entropy of mixing; the gap is HSE06's without spin–orbit coupling, from that cell's highest filled level to its lowest empty one", "program": "The DFT code, and icet 4.0 for the arrangement", "known_error": "In our tests on nine magnetic oxides of copper, HSE06's gap was always wider than the measured one, by 1.4 eV on average."}, "notes": ["The gap is that of one small arrangement, whose outermost levels may lie on a few atoms, so it can differ in a larger cell.", "In our tests two codes' mixing energies differed by up to 1.3 meV per atom, which here would be 0.03 eV in the interaction parameter.", "Without a U, r²SCAN's gap in a compound with moments on an open d shell can be several times too narrow, or missing.", "r²SCAN can choose the wrong magnetic order for an end member, or give one to a crystal that really has none.", "The formation energy is relative to fcc Cu, bcc Mo, bcc W and O₂ molecules."], "structure": {"cell": {"a": 4.734, "b": 4.864, "c": 5.879, "alpha": 88.27, "beta": 81.13, "gamma": 87}, "sites": [["Cu", "2i", 0.0091, 0.2479, 0.3454], [{"W": 0.375, "Mo": 0.625}, "2i", 0.4694, 0.2558, 0.8258], ["O", "2i", 0.2337, 0.9033, 0.3799], ["O", "2i", 0.2489, 0.4309, 0.6475], ["O", "2i", 0.2817, 0.9519, 0.9095], ["O", "2i", 0.2874, 0.4274, 0.1218]], "relaxed_in": "r²SCAN", "starting_structure": "one between the relaxed CuWO4 and CuMoO4, both begun in the structure of CuWO4, which is a measured one from the Crystallography Open Database"}, "values": {"band_gap_eV": 3.37, "mixing_energy_meV_per_atom": 0.5, "interaction_parameter_eV_per_shared_site": 0.012, "formation_energy_eV_per_atom": -1.704, "net_spin_moment_μB_per_atom": 0.0, "mean_sizes_of_spin_moments_in_atomic_spheres_μB": {"Cu": 0.66}, "density_g_per_cm3": 6.38, "volume_Å3_per_atom": 11.13, "volume_above_vegards_law_percent": 0.0}, "ground_state": {"method": "r²SCAN", "program": "dft", "energy_above_hull_meV_per_atom": 2}, "notes_on_the_results": {"notes": ["The cell's spins were started in the antiferromagnetic order that was found for CuMoO4. No other start was tried, so a lower state may exist, and a real alloy's spins may be disordered. The mixing energy is taken from each end member's own lowest state, which for CuWO4 is antiferromagnetic.", "The structure is the supercell's average, in CuWO4's symmetry, and the atoms lie up to 0.05 Å from its sites. A learned potential took the relaxation's first steps, and DFT finished it."]}, "run_times": {"this_property": ["r²SCAN single point, 2 runs (12 atoms): 9 s (140 k-points, light settings) and 17 s (72 k-points, spin-polarised) on 4 vCPUs (AMD EPYC).", "r²SCAN single point, 25 runs (spin-polarised): from 7 s (12 atoms, 144 k-points, light settings) to 22 s (24 atoms, 160 k-points) on 16 vCPUs (AMD EPYC), summing to 5.2 min.", "r²SCAN relaxation, 3 runs (spin-polarised): from 12 s (24 atoms, 36 k-points, 6 steps) to 40 s (24 atoms, 160 k-points, 6 steps) on 16 vCPUs (AMD EPYC), summing to 69 s.", "r²SCAN single point with band energies, 3 runs (24 atoms, spin-polarised): from 12 s (24 k-points, bands at 16 k-points) to 42 s (160 k-points, bands at 155 k-points) on 16 vCPUs (AMD EPYC), summing to 82 s.", "r²SCAN+SOC single point with band energies (24 atoms, 24 k-points, bands at 16 k-points): 1.8 min on 16 vCPUs (AMD EPYC).", "The learned potential PET-MAD, first guess at the structure, which DFT may not use (12 atoms): 13 s on 4 vCPUs (Intel Xeon).", "r²SCAN single point, 2 runs (12 atoms): 23 s (144 k-points, light settings) and 33 s (72 k-points, spin-polarised) on 4 vCPUs (Intel Xeon).", "r²SCAN single point, 26 runs (spin-polarised): from 4 s (12 atoms, 144 k-points, light settings) to 7.6 min (96 atoms, 48 k-points) on 16 vCPUs, summing to 15 min.", "r²SCAN relaxation, 3 runs (spin-polarised, 7 steps): from 15 s (12 atoms, 144 k-points) to 5.8 min (96 atoms, 12 k-points) on 16 vCPUs (Intel Xeon), summing to 6.4 min.", "r²SCAN single point with band energies, 5 runs (spin-polarised): from 17 s (24 atoms, 160 k-points, bands at 31 k-points) to 18 min (96 atoms, 48 k-points, bands at 46 k-points) on 16 vCPUs, summing to 39 min.", "The learned potential PET-OMat, relaxations of the shaken end members, with the choice of their supercell (96 atoms): 58 s on 4 vCPUs (AMD EPYC).", "icet and the learned potential PET-OMat, search for a special quasirandom structure, and its relaxation to start DFT from (96 atoms): 98 s on 4 vCPUs (AMD EPYC).", "HSE06 single point with band energies (96 atoms, 8 k-points, bands at 2 k-points, spin-polarised): 9.0 min on 32 vCPUs (Intel Xeon).", "Together these used 24 vCPU-hours.", "Of these, the runs added for a random alloy's supercell (methods run: r²SCAN, a learned potential, HSE06) used 23 vCPU-hours.", "A calculation may also rest on runs that weren't added for it.", "Its runs, timed or not, include those on its pure end members."]}}